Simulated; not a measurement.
{"formula": "Sn2Te3", "space_group": "Pnma", "property": "orbital make-up of the electronic states", "method": {"name": "r²SCAN+rVV10, with Löwdin's projections of the states", "program": "our DFT code", "known_error": "In our tests on 61 crystals, our DFT code and VASP agreed within 0.05 eV on a centre and 1 point on a share nine times in ten, but another choice of orbitals often changes a share by 10 to 60% of itself, and typically moves a centre by 0.1 eV, or by 0.3 for an early metal's d and 0.7 for a metal's p."}, "notes": ["Our DFT code projects the states on free atoms' orbitals, made orthogonal by Löwdin's method, and our own script averages over energy, so counts and shares are approximate.", "A shell's centre is the mean energy of the middle 80% of its filled states, over all its element's atoms, and its marks are the means around their 10% and 90% points. Its count includes its share of the bonds, so a formally empty shell has one too.", "Energies are from the valence-band top, and states are counted down to −17 eV. A shell may have gaps between its marks, so its centre is a mean and needn't be a level. Weight in a distant band can pull a mark far out, and the centre too.", "The shares of the highest filled and the lowest empty state are means over any states that are degenerate with them. Those within 0.3 eV can differ, since a flatter band nearby can outweigh that state.", "The rest of the states lies in shells that aren't named, such as most elements' outer s, or in no orbital, as between the atoms.", "These states are calculated without spin–orbit coupling, which would split Sn 5p and Te 5p."], "caution": "The crystal's structure or ground state is in some doubt; see the notes after the results.", "values": {"filled_shells": {"Sn 5s": {"electrons_per_atom": 1.9, "centre_eV": -6.5, "lower_mark_eV": -9.5, "upper_mark_eV": -1.5}, "Sn 5p": {"electrons_per_atom": 2.0, "centre_eV": null, "lower_mark_eV": null, "upper_mark_eV": -1.4}, "Te 5s": {"electrons_per_atom": 1.8, "centre_eV": -11.58, "lower_mark_eV": -13.1, "upper_mark_eV": -7.3}, "Te 5p": {"electrons_per_atom": 4.2, "centre_eV": -3.11, "lower_mark_eV": -6.5, "upper_mark_eV": -1.2}}, "shares_within_0.3_eV_of_the_valence_band_top_percent": {"Te 5p": 62, "Sn 5s": 22, "Sn 5p": 11, "Te 5s": 2, "the rest": 3}, "shares_within_0.3_eV_of_the_conduction_band_bottom_percent": {"Te 5p": 46, "Sn 5p": 38, "Te 5s": 10, "Sn 5s": 1, "the rest": 4}, "shares_of_the_highest_filled_state_percent": {"Te 5p": 64, "Sn 5s": 25, "Sn 5p": 6, "Te 5s": 2, "the rest": 3}, "shares_of_the_lowest_empty_state_percent": {"Te 5p": 68, "Sn 5p": 17, "Te 5s": 11, "the rest": 3}}, "structure": {"cell": {"a": 17.689, "b": 8.195, "c": 4.666}, "sites": [["Sn", "8d", 0.1102, 0.0194, 0.2353], ["Te", "4c", 0.0393, 0.25, 0.8097], ["Te", "4c", 0.2296, 0.25, 1.0042], ["Te", "4c", 0.3697, 0.25, 0.297]], "relaxed_in": "r²SCAN+rVV10", "starting_structure": "a calculated one from the Open Quantum Materials Database"}, "ground_state": {"method": "r²SCAN+rVV10", "program": "our DFT code", "energy_above_hull_meV_per_atom": 103, "magnetic_order": "none"}, "notes_on_the_results": {"notes": ["Part of Sn 5p lies far down, among the s bands, which pull its lower mark down to −10.9 eV, and can pull its centre too, which comes out at −3.89 eV, so neither is given as a value.", "The remaining notes are on the crystal's structure and ground state.", "Another structure of this formula, one from Alexandria in space group R-3m, lies 102 meV per atom below the crystal.", "The ground state's band edges weren't searched for again with spin–orbit coupling, so its gap with that may be too wide.", "In r²SCAN+rVV10, a gap as narrow as this crystal's is often half the real one, or less."]}, "run_times": {"this_property": ["Our DFT code, r²SCAN+rVV10 single point with density of states (20 atoms, 84 k-points, 336-point k-mesh for the density of states): 84 s on 16 vCPUs (AMD EPYC)."]}}